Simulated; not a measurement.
{"formula": "BiPtAlO6", "space_group": "P-31c", "property": "lattice thermal conductivity", "of": {"temperature_K": 600}, "method": {"name": "the phonons' Boltzmann equation with three-phonon, four-phonon and isotope scattering but none by electrons, and wave-like tunnelling between branches, on forces from r²SCAN", "program": "The DFT code, phono3py 4.13 and FourPhonon 1.3, with our own scripts for the force constants", "known_error": "In our test of r²SCAN near 300 K on 44 crystals that are bonded in three dimensions, it lay typically 13% above single crystals' measured values and 50% above polycrystals', and one in ten was off by a factor of 2. None of those was a metal or a magnet, or held hydrogen."}, "notes": ["The crystal is taken as perfectly ordered, and any mixing of its elements on one kind of site, as in a solid solution, would usually lower the conductivity, and greatly if their masses differ widely.", "The conductivity is a mean over directions, for the perfect lattice as it is at 0 K, whether or not that survives to this temperature.", "The force constants were fitted to the forces in 78 randomly displaced supercells, without the long-range forces of Born charges, which need a gap.", "In r²SCAN the crystal has no gap, or one of under 0.1 eV. Heat that electrons carry, which is most of a good metal's, is left out, and so is their scattering of phonons. In our test, InAs, InSb and black phosphorus, whose calculated gaps are under 0.1 eV, came within 13% of their measured conductivities. Cu, TiC and θ-TaN came within 15% of the lattice's part in published calculations that have that scattering, but W was 4 times as high. Al was about 2 to 3.5 times as high as published even without it. TiN, HfN, TaC and NbC, which were checked for their high values, were 4 to 9 times as high as published lattice parts.", "The strongest bonds set the cubic forces' share, which says little of a loosely held atom.", "The carriers' medians are weighted by the heat that each mode carries, and that of the free path needn't be the product of the other two. These medians follow whichever modes still carry the heat, so more scattering can raise them.", "Branches are counted from the lowest at each wavevector.", "The phonons' mesh has 405 wavevectors, and a listed mode's share of the heat is that of all its equivalent wavevectors together. The modes nearest Γ also stand for the longer waves that the mesh misses, so their shares, and those of the lowest frequencies, depend on the mesh.", "Tunnelling between branches is in the conductivity, and is left out of the shares of the heat and of the medians.", "The heat capacity and the diffusivity too are the vibrations' alone.", "The supercells' electrons are smeared by 0.2 eV, which weakens any anomaly that comes from the Fermi surface.", "Wavevectors q are in the reciprocal axes of the conventional cell.", "The vibrations are calculated without spin–orbit coupling, which can shift them with such heavy atoms."], "caution": "The crystal's structure or ground state is in some doubt; see the notes after the results.", "structure": {"cell": {"a": 5.035, "c": 9.086}, "sites": [["Bi", "2b", 0, 0, 0], ["Pt", "2c", "1/3", "2/3", 0.25], ["Al", "2d", "2/3", "1/3", 0.25], ["O", "12i", 0.0142, 0.3627, 0.6337]], "relaxed_in": "r²SCAN", "starting_structure": "a calculated one from the Alexandria database"}, "values": {"conductivity_W_per_m_K": 8.4, "conductivity_by_axis_W_per_m_K": {"a": 8.6, "b": 8.6, "c": 8.1}, "isotopically_pure_conductivity_W_per_m_K": 8.4, "conductivity_in_100_nm_grains_W_per_m_K": 5.7, "conductivity_by_axis_within_one_100_nm_grain_W_per_m_K": {"a": 5.5, "b": 5.5, "c": 6.0}, "frequency_below_which_heat_is_carried_in_100_nm_grains_cm-1": {"50%": 89, "90%": 196}, "percent_of_heat_by_the_lowest_three_branches_in_100_nm_grains": 59, "lattice_thermal_diffusivity_mm2_per_s": 2.5, "isochoric_heat_capacity_MJ_per_m3_K": 3.42, "heat_carriers": {"median_free_path_nm": 39, "median_speed_km_per_s": 3.1, "median_lifetime_ps": 11, "percent_of_heat_capacity_that_carries_half_the_heat": 0.96}, "frequency_below_which_heat_is_carried_cm-1": {"50%": 73, "90%": 140}, "percent_of_heat_by_frequency_cm-1": {"0 to 50": 22, "50 to 75": 29, "75 to 100": 24, "100 to 125": 13, "125 to 150": 4, "150 to 175": 2, "175 to 200": 1, "200 to 225": 1, "225 to 250": 2, "over 250": 3}, "percent_of_heat_by_branch": {"1": 25, "2": 19, "3": 25, "4": 10, "5": 6, "6": 4, "7 to 54": 11}, "modes_that_carry_the_most_heat": [{"branch": 3, "at": "q = (1/9, 0, 0)", "equivalent_wavevectors": 6, "frequency_cm-1": 50, "speed_km_per_s": 5.7, "lifetime_ps": 33, "percent_of_heat": 7.7}, {"branch": 1, "at": "q = (1/9, 0, 1/5)", "equivalent_wavevectors": 12, "frequency_cm-1": 32, "speed_km_per_s": 2.9, "lifetime_ps": 53, "percent_of_heat": 5.4}, {"branch": 3, "at": "q = (1/9, 0, 1/5)", "equivalent_wavevectors": 12, "frequency_cm-1": 66, "speed_km_per_s": 5.6, "lifetime_ps": 11, "percent_of_heat": 4.2}, {"branch": 1, "at": "q = (1/9, 0, 0)", "equivalent_wavevectors": 6, "frequency_cm-1": 29, "speed_km_per_s": 3.3, "lifetime_ps": 46, "percent_of_heat": 3.7}, {"branch": 2, "at": "q = (1/9, 0, 1/5)", "equivalent_wavevectors": 12, "frequency_cm-1": 40, "speed_km_per_s": 3.5, "lifetime_ps": 24, "percent_of_heat": 3.5}, {"branch": 2, "at": "q = (1/9, 0, 0)", "equivalent_wavevectors": 6, "frequency_cm-1": 32, "speed_km_per_s": 3.6, "lifetime_ps": 26, "percent_of_heat": 2.5}, {"branch": 3, "at": "q = (0, 0, 1/5)", "equivalent_wavevectors": 2, "frequency_cm-1": 34, "speed_km_per_s": 4.5, "lifetime_ps": 51, "percent_of_heat": 2.4}, {"branch": 3, "at": "q = (1/9, 1/9, 0)", "equivalent_wavevectors": 6, "frequency_cm-1": 85, "speed_km_per_s": 5.2, "lifetime_ps": 14, "percent_of_heat": 2.0}], "heat_capacity_weighted_anharmonic_linewidth_percent_of_frequency": 2.0, "cubic_forces_at_classical_thermal_displacements_percent_of_harmonic": 20, "four_phonon_percent_of_heat_carrying_phonons_scattering": 5, "tunnelling_percent_of_conductivity": 5}, "ground_state": {"method": "r²SCAN", "program": "dft", "energy_above_hull_meV_per_atom": 75, "magnetic_order": "none"}, "notes_on_the_results": {"notes": ["The conductivity would be 5% higher without four-phonon scattering, and unchanged in the relaxation-time approximation.", "Our own correction for the longest sound waves, which phono3py's mesh samples poorly, gives 13% of the conductivity.", "The grains' walls are taken to scatter every phonon. The conductivity in grains includes 0.44 W/(m K) of tunnelling, which was calculated again with the walls' scattering added to the modes' widths. The values by axis within one grain include tunnelling.", "Tunnelling isn't calculated again for the mean values without four-phonon scattering and with one isotope of each element, but is held at 0.44 W/(m K).", "By the fitted force constants, the lowest optical mode at Γ is 122 cm⁻¹, moving the atoms mostly perpendicular to c, with 94% of its kinetic energy on Bi; and the lowest mode of the waves that double the cell, at A, is 67 cm⁻¹, moving the atoms mostly perpendicular to c, with 42% of its kinetic energy on Bi, 37% on Pt and 17% on O. A mode can be low because its atoms are heavy, so these shares needn't show which atom is held most loosely.", "A separate calculation of its harmonic spectrum, by frozen waves, found no imaginary mode at its own wavevectors.", "The remaining notes are on the crystal's structure and ground state.", "The ground state's bands, in r²SCAN, touch or overlap only slightly, and that functional can close a real gap.", "Spin–orbit coupling takes the ground state's density of states at the Fermi level from 0.06 to 0.04 per eV per atom."]}, "run_times": {"this_property": ["Drawing of randomly displaced supercells: 2 s on 4 vCPUs (AMD EPYC).", "r²SCAN single point, 82 runs: from 17 s (54 atoms, 30 k-points) to 3.1 min (90 atoms, 48 k-points) on 16 vCPUs, summing to 83 min.", "phono3py and FourPhonon, phonon Boltzmann transport with three-phonon scattering and randomly sampled four-phonon processes, after a fit of force constants to given forces (18 atoms, 405 three-phonon q-points): 3.2 min on 16 vCPUs (Intel Xeon).", "Together these used 23 vCPU-hours."]}}